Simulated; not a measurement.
{"formula": "Pr2ZnMnO6", "space_group": "C2/m", "property": "band gap", "method": {"name": "HSE06, without phonons or spin–orbit coupling", "program": "our DFT code", "known_error": "In our tests on 44 magnetic insulators of 3d metals, HSE06 missed the measured gap, mostly an edge of absorption, by 0.7 eV on average, and was usually too wide."}, "notes": ["Whether the gap is direct is judged in the zone of the magnetic cell, which is twice as large as the crystal's primitive cell and folds its bands.", "Real 4f levels can lie within the gap, and absorb light below it.", "Excitations within a partly filled d shell can absorb light far below this gap.", "The remaining notes are on the crystal's structure and ground state.", "Pr is calculated as trivalent, with its 4f electrons held in the core, so their moment and levels are left out. Its PAW file is pslibrary's, regenerated with an added f projector that was set by agreement with VASP.", "Pr's filled 4f level can really lie above the anions' bands, and narrow the gap greatly. Pr₂O₃'s measured optical gap is 3.9 eV (quoted by Boust et al., arXiv:2110.00400), while in our test HSE06 gave 5.3 with Pr's 4f shell frozen.", "r²SCAN+U can choose the wrong magnetic order, or give one to a crystal that really has none."], "values": {"band_gap_eV": 3.47, "gap_type": "indirect", "least_direct_gap_eV": 3.63, "sizes_of_the_largest_moments_within_atomic_spheres_μB": {"Mn": 2.62}}, "structure": {"cell": {"a": 9.484, "b": 5.423, "c": 5.542, "beta": 125.13}, "sites": [["Pr", "4i", 0.2493, 0, 0.7403], ["Zn", "2a", 0, 0, 0], ["Mn", "2d", 0, 0.5, 0.5], ["O", "4i", 0.2615, 0, 0.1811], ["O", "8j", 0.0453, 0.2569, 0.307]], "relaxed_in": "r²SCAN+U (U = 1.7 eV on Mn)", "starting_structure": "a calculated one from the Open Quantum Materials Database"}, "ground_state": {"method": "r²SCAN+U", "program": "our DFT code", "energy_above_hull_meV_per_atom": 0, "band_gap_eV": 2.35, "magnetic_order_without_4f_moments": "antiferromagnetic"}, "run_times": {"this_property": ["Our DFT code, HSE06 single point (20 atoms, 32 k-points, spin-polarised): 4.6 min on 16 vCPUs (Intel Xeon)."]}}